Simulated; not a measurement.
{"material": "amorphous SiO₂/largely crystalline HfO₂ with an oxide layer of 50% Ac and 50% Hg", "family": "dipole layers between amorphous silica and largely crystalline hafnia", "design": {"dopant": "Hg", "codopant": "Ac", "share": 50}, "added_cations_1e14_per_cm2": {"Ac": 3.63, "Hg": 3.63}, "method": "Learned potentials made this structure. NEP89 quenched the two films, and PET-MAD relaxed them, and then, with every mass set to 25 u, melted the middle of the stack at 5000 K, held it at 3200 K for 4.5 ps, cooled it to 1400 K in 9 ps and then to 100 K, and relaxed it. r²SCAN at 500 eV (PAW, Γ point, dipole correction) then relaxed it for up to 12 steps, towards 0.12 eV/Å. Atoms tagged 0 stayed where the potentials put them, and those tagged 2 moved as one body. The undoped stacks' and crystalline oxides' values were calculated beforehand in the DFT code, with the same PAW files. A threshold shift is the vacuum step of a blank, which is the same stack with a layer of HfO₂, less this stack's.", "check_against_measurements": "This method missed its check: for six elements, differences between mean shifts were 0.32 V off, where 0.25 was allowed and predicting no change gives 0.44. That supports a large change's direction, and not its size. The other quantities are unchecked. No measured shift was compared for Ac. No measured shift was compared for Hg.", "limits": "There is no silicon channel, gate metal or fixed charge, and the layer was put at the interface by hand. The potentials have no explicit long-range electrostatics. PET-MAD's energies favour large dipoles more than r²SCAN's do, so it probably exaggerates differences between layers. The slab's free faces can set its gap. The melt's height is fixed by an assumed volume for each oxide, which the added thickness mostly repeats.", "note": "This is one small glass. Its step scatters from glass to glass by 0.6 to 1.2 V, depending on the layer, so only the mean of many is a prediction. A state's shares are as the DFT code divides it among the atoms, and another division would give other shares.", "zero_of_the_shifts": "The blank only adds HfO₂ to HfO₂, which should shift nothing, yet its vacuum step lies 0.26 ± 0.05 V from that of the stack with no layer, for an unknown cause. So the zero of these shifts is unsure by about that much, and those from the blank were mostly more negative than the measured ones.", "left_out_of_the_mean_because": "the gap was under 0.2 eV", "r2SCAN": {"vacuum_step_hafnia_less_silica_eV": -2.137, "slab_gap_eV": 0.042, "highest_filled_state_shares": {"Si": 0.03, "O": 0.96, "Hf": 0.0, "Hg": 0.0, "Ac": 0.01}, "lowest_empty_state_shares": {"Si": 0.01, "O": 0.76, "Hf": 0.01, "Hg": 0.21, "Ac": 0.01}, "threshold_shift_V": 0.733, "largest_force_left_eV_per_angstrom": 1.226, "dopants": {"Ac": {"effective_coordination_number": 5.81, "oxygen_bond_angstrom": 2.572, "share_of_its_oxygens_on_Si": 0.6, "share_of_its_oxygens_on_Hf": 0.4}, "Hg": {"effective_coordination_number": 2.31, "oxygen_bond_angstrom": 2.153, "share_of_its_oxygens_on_Si": 0.29, "share_of_its_oxygens_on_Hf": 0.43}}, "Si_O_Si_bridges": 41, "oxygens_on_one_Si": 14, "O_O_bonds": 0}, "structure_from_the_learned_potentials": {"cell_angstrom": [10.5, 10.5, 29.0], "elements": "Si O Si O O Si Si O Si O O O O Si O Si O O O O Si O Si O O Si Si Si O O O O Si O O Si O O O Si O O O Si O Si O O O O O O O Si Si O O O O O O O Si Si Si O Si O O Si O O O Hf O O O Hf Hf O Hf O O O O O O O O O O Hf O O O Hf O O O Hf O O O O O Hf O O O Hf O Hf O Hf Hf O Hf O O O O O Hf Hf O Hf Hf O O O Hf O Hf Hf O O Hf O O O Hf O Hf Hf O Hg O O Hg O O Hg Ac Ac O Ac O Ac O Hg O O", "tags": "000011000110111111111010000111101010110101001101010011001110000000001100122111212212122122211111112122112221221221221211122211112212211221222111111111111111111111", "positions_angstrom": [[4.75, 7.036, 8.422], [2.42, 5.132, 5.677], [0.911, 1.338, 5.942], [9.968, 1.146, 5.172], [7.198, 3.19, 12.092], [7.239, 5.557, 9.063], [4.015, 5.354, 6.054], [6.361, 6.863, 8.632], [9.177, 10.267, 5.606], [1.412, 9.192, 9.32], [0.115, 6.124, 15.062], [8.077, 5.046, 7.775], [2.325, 3.315, 12.607], [3.664, 0.682, 10.337], [6.882, 5.71, 12.25], [6.774, 7.35, 12.413], [1.917, 6.447, 8.71], [6.663, 10.002, 14.102], [4.319, 0.819, 8.872], [5.192, 7.712, 12.285], [1.755, 4.849, 9.12], [4.184, 5.686, 7.663], [3.966, 8.204, 11.33], [8.884, 2.545, 7.887], [4.571, 6.675, 5.266], [6.017, 2.934, 6.029], [1.333, 4.062, 6.27], [6.28, 4.368, 11.503], [6.415, 3.46, 15.227], [10.153, 6.191, 12.012], [4.72, 4.34, 11.992], [9.097, 10.41, 7.246], [9.905, 6.049, 10.443], [2.568, 8.235, 5.285], [4.124, 2.016, 11.151], [8.727, 3.839, 6.914], [0.012, 9.824, 11.668], [6.878, 1.034, 9.635], [7.56, 3.459, 5.825], [7.548, 8.795, 14.756], [10.188, 4.301, 6.277], [6.255, 4.528, 9.864], [1.618, 2.688, 5.436], [0.97, 7.788, 8.638], [0.274, 4.806, 9.792], [0.726, 10.295, 10.323], [4.386, 8.223, 7.362], [2.023, 0.781, 10.49], [6.209, 0.022, 7.281], [9.939, 0.662, 9.655], [0.701, 8.116, 7.103], [10.209, 9.089, 5.085], [2.843, 4.256, 10.156], [3.453, 3.482, 11.459], [6.171, 10.5, 5.651], [0.667, 1.459, 7.541], [8.351, 5.814, 10.173], [8.976, 4.998, 16.752], [4.149, 7.437, 9.874], [5.818, 1.536, 5.19], [7.659, 10.104, 5.075], [1.819, 3.884, 7.792], [4.148, 8.184, 5.74], [5.887, 1.155, 8.391], [1.2, 8.951, 5.799], [4.926, 4.071, 5.637], [9.696, 1.158, 8.131], [5.078, 9.391, 5.15], [7.002, 8.483, 16.242], [10.078, 6.233, 16.562], [1.77, 10.483, 5.811], [5.759, 2.565, 7.6], [9.707, 3.966, 19.272], [4.286, 2.528, 23.5], [0.286, 9.532, 21.912], [4.355, 4.11, 19.56], [1.11, 7.767, 20.068], [2.389, 7.832, 18.088], [6.952, 7.778, 22.398], [1.046, 10.437, 14.409], [4.288, 6.027, 23.499], [3.143, 0.779, 23.922], [6.819, 4.308, 20.265], [5.585, 7.777, 23.87], [2.57, 7.976, 12.07], [0.288, 6.03, 21.912], [5.536, 9.531, 21.914], [4.206, 0.874, 20.188], [0.333, 4.278, 23.867], [8.062, 2.528, 22.109], [8.064, 6.029, 22.107], [8.081, 0.698, 18.613], [6.372, 7.835, 20.132], [8.812, 6.35, 19.277], [1.376, 9.706, 18.161], [5.268, 5.866, 19.758], [9.71, 1.084, 19.655], [3.894, 0.882, 14.908], [8.392, 4.279, 23.92], [0.173, 5.861, 19.739], [5.533, 2.53, 21.913], [3.144, 7.779, 23.921], [4.585, 1.705, 17.869], [6.51, 6.025, 18.128], [0.283, 2.527, 21.909], [9.537, 2.527, 23.496], [3.141, 4.279, 23.925], [8.596, 0.805, 16.687], [5.583, 4.278, 23.869], [9.54, 9.528, 23.5], [6.778, 0.77, 20.292], [9.537, 6.027, 23.497], [0.336, 0.78, 23.869], [5.44, 2.51, 19.648], [1.701, 4.279, 22.396], [2.814, 9.53, 22.11], [9.801, 0.8, 15.063], [5.536, 6.028, 21.912], [3.661, 6.756, 19.103], [1.67, 2.23, 18.128], [1.485, 4.359, 20.322], [8.394, 0.78, 23.924], [4.288, 9.529, 23.499], [6.951, 0.779, 22.398], [2.683, 7.791, 16.154], [0.205, 9.686, 19.774], [7.682, 7.871, 18.046], [1.601, 0.739, 20.301], [2.811, 2.53, 22.111], [2.815, 6.028, 22.11], [2.945, 0.74, 18.6], [5.584, 0.78, 23.871], [1.7, 0.778, 22.395], [7.946, 4.547, 18.464], [6.592, 9.819, 18.226], [8.063, 9.529, 22.116], [1.702, 7.779, 22.396], [8.911, 9.245, 19.068], [8.394, 7.776, 23.924], [0.335, 7.78, 23.868], [6.95, 4.279, 22.396], [9.325, 7.601, 16.939], [5.402, 9.655, 19.812], [0.613, 2.607, 19.722], [0.812, 6.198, 17.782], [1.809, 3.657, 15.62], [7.63, 8.422, 11.591], [7.356, 7.381, 13.954], [1.942, 1.481, 13.393], [10.452, 2.759, 15.211], [8.654, 1.568, 13.709], [3.314, 9.549, 15.423], [7.764, 0.304, 11.704], [6.052, 1.108, 15.834], [3.844, 9.33, 18.548], [8.459, 4.061, 14.058], [7.147, 2.585, 18.323], [0.514, 7.984, 13.307], [9.106, 9.306, 14.59], [4.366, 3.964, 15.474], [10.188, 7.377, 9.528], [4.211, 9.832, 11.06]]}, "structure_after_r2SCAN": {"cell_angstrom": [10.5, 10.5, 29.0], "elements": "Si O Si O O Si Si O Si O O O O Si O Si O O O O Si O Si O O Si Si Si O O O O Si O O Si O O O Si O O O Si O Si O O O O O O O Si Si O O O O O O O Si Si Si O Si O O Si O O O Hf O O O Hf Hf O Hf O O O O O O O O O O Hf O O O Hf O O O Hf O O O O O Hf O O O Hf O Hf O Hf Hf O Hf O O O O O Hf Hf O Hf Hf O O O Hf O Hf Hf O O Hf O O O Hf O Hf Hf O Hg O O Hg O O Hg Ac Ac O Ac O Ac O Hg O O", "tags": "000011000110111111111010000111101010110101001101010011001110000000001100122111212212122122211111112122112221221221221211122211112212211221222111111111111111111111", "positions_angstrom": [[4.75, 7.036, 8.422], [2.42, 5.132, 5.677], [0.911, 1.338, 5.942], [9.968, 1.146, 5.172], [7.26, 3.314, 12.004], [7.239, 5.564, 9.037], [4.015, 5.354, 6.054], [6.361, 6.863, 8.632], [9.177, 10.267, 5.606], [1.424, 9.196, 9.322], [0.427, 6.078, 14.81], [8.077, 5.046, 7.775], [2.45, 3.384, 12.636], [3.686, 0.733, 10.324], [6.873, 5.835, 12.176], [6.826, 7.483, 12.227], [1.925, 6.456, 8.717], [6.782, 10.219, 13.848], [4.326, 0.839, 8.861], [5.232, 7.834, 12.317], [1.763, 4.858, 9.103], [4.184, 5.686, 7.663], [4.024, 8.268, 11.297], [8.884, 2.545, 7.887], [4.571, 6.675, 5.266], [6.017, 2.934, 6.029], [1.333, 4.062, 6.27], [6.3, 4.459, 11.453], [6.72, 3.982, 15.053], [10.11, 6.116, 12.03], [4.763, 4.403, 11.997], [9.097, 10.41, 7.246], [9.908, 6.043, 10.432], [2.568, 8.235, 5.285], [4.159, 2.067, 11.136], [8.727, 3.839, 6.914], [0.106, 9.948, 11.683], [6.909, 1.098, 9.598], [7.56, 3.459, 5.825], [7.686, 9.028, 14.499], [10.188, 4.301, 6.277], [6.217, 4.568, 9.827], [1.618, 2.688, 5.436], [0.97, 7.788, 8.638], [0.296, 4.805, 9.812], [0.788, 10.35, 10.294], [4.386, 8.223, 7.362], [2.055, 0.856, 10.436], [6.209, 0.022, 7.281], [9.965, 0.679, 9.653], [0.701, 8.116, 7.103], [10.209, 9.089, 5.085], [2.851, 4.294, 10.165], [3.529, 3.533, 11.423], [6.171, 10.5, 5.651], [0.667, 1.459, 7.541], [8.366, 5.767, 10.155], [9.245, 5.03, 16.412], [4.18, 7.436, 9.889], [5.818, 1.536, 5.19], [7.659, 10.104, 5.075], [1.819, 3.884, 7.792], [4.148, 8.184, 5.74], [5.887, 1.155, 8.391], [1.2, 8.951, 5.799], [4.926, 4.071, 5.637], [9.696, 1.158, 8.131], [5.078, 9.391, 5.15], [7.09, 8.609, 15.919], [10.257, 6.313, 16.27], [1.77, 10.483, 5.811], [5.759, 2.565, 7.6], [9.786, 4.198, 18.958], [4.41, 2.774, 23.074], [0.41, 9.778, 21.485], [4.483, 4.373, 19.085], [1.272, 8.006, 19.653], [2.568, 8.094, 17.683], [7.076, 8.024, 21.971], [1.292, 10.599, 14.536], [4.413, 6.273, 23.072], [3.267, 1.025, 23.495], [6.935, 4.538, 19.84], [5.709, 8.023, 23.443], [2.635, 8.013, 12.042], [0.412, 6.276, 21.485], [5.66, 9.777, 21.487], [4.331, 1.131, 19.699], [0.457, 4.524, 23.44], [8.186, 2.774, 21.682], [8.188, 6.274, 21.68], [8.185, 0.893, 18.288], [6.552, 8.069, 19.706], [8.957, 6.566, 18.822], [1.508, 9.924, 17.72], [5.42, 6.104, 19.344], [9.832, 1.288, 19.292], [4.156, 0.834, 14.029], [8.516, 4.524, 23.493], [0.3, 6.081, 19.375], [5.658, 2.775, 21.486], [3.268, 8.025, 23.494], [4.673, 1.96, 17.344], [6.655, 6.222, 17.704], [0.407, 2.773, 21.482], [9.662, 2.773, 23.07], [3.266, 4.525, 23.498], [8.711, 1.157, 16.378], [5.708, 4.523, 23.442], [9.664, 9.773, 23.073], [6.87, 1.007, 19.882], [9.661, 6.273, 23.07], [0.46, 1.025, 23.442], [5.54, 2.759, 19.211], [1.825, 4.524, 21.969], [2.938, 9.775, 21.683], [9.931, 1.03, 14.855], [5.66, 6.274, 21.486], [3.855, 7.097, 18.75], [1.727, 2.445, 17.686], [1.615, 4.585, 19.889], [8.518, 1.026, 23.497], [4.412, 9.774, 23.072], [7.075, 1.024, 21.972], [2.942, 7.916, 15.755], [0.364, 9.922, 19.355], [7.834, 8.058, 17.674], [1.75, 0.977, 19.861], [2.935, 2.775, 21.684], [2.939, 6.273, 21.683], [3.052, 0.992, 18.126], [5.708, 1.026, 23.444], [1.825, 1.024, 21.968], [8.06, 4.72, 18.05], [6.739, 10.023, 17.843], [8.187, 9.775, 21.689], [1.827, 8.024, 21.969], [9.106, 9.458, 18.568], [8.518, 8.022, 23.497], [0.459, 8.026, 23.441], [7.074, 4.524, 21.969], [9.426, 7.667, 16.411], [5.509, 9.874, 19.377], [0.716, 2.836, 19.305], [0.985, 6.423, 17.432], [2.154, 4.577, 15.124], [7.565, 8.489, 11.234], [7.671, 7.628, 13.647], [2.268, 1.697, 13.759], [11.048, 2.825, 14.704], [8.774, 1.882, 13.594], [3.784, 9.491, 14.823], [7.979, 0.443, 11.55], [6.27, 1.669, 15.381], [3.978, 9.602, 18.069], [8.722, 4.439, 13.684], [7.23, 2.788, 17.912], [0.601, 8.109, 13.206], [9.223, 9.638, 14.35], [4.736, 4.648, 15.241], [10.21, 7.387, 9.569], [4.217, 9.878, 11.03]]}, "run_times": ["melt and quench of 2 cells with the learned potential PET-MAD, 64 runs (162 atoms): 2,187 to 12,971 s each on 4 vCPUs (AMD EPYC, Intel Xeon).", "r²SCAN relaxation, 117 runs (162 atoms): 395 to 4,771 s each on 16 vCPUs (AMD EPYC, Intel Xeon).", "HSE06 single point (162 atoms): 1,364 s on 16 vCPUs (AMD EPYC)."]}